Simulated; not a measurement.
{"formula": "Ba2CoSi2O7", "space_group": "P-42_1m", "property": "surface energy and band edges", "of": {"face": "(0 0 1)", "termination": "2 Ba, with 2 O at 1.28 Å beneath it as cut"}, "method": {"name": "r²SCAN+U (U = 2.3 eV on Co) on a slab, with HSE06 for the band edges that are marked so", "program": "dft", "known_error": "Magnets with a gap are untested, and on ten faces of other crystals ionisation energies were on average 0.8 eV too low in r²SCAN and 0.4 eV off in HSE06, and up to 1.7 and 1.1 too low. No slab in those tests had a U."}, "notes": ["The slab was started in the crystal's magnetic order, and no other was tried at the face.", "The moments are sizes, for each element's outermost atoms, however deep those lie. Each is within a sphere whose radius is about 0.4 of its atom's shortest bond, so a change in that bond at the face changes the value by that alone.", "The cut parts a slightly buckled plane of atoms, and a face that ends in the whole plane can have very different values.", "The cut breaks 23.6 Ba–O (2.66 to 2.92 Å) bonds per nm², for the two new faces together.", "In the slab's middle, the orbitals that have a U started from the crystal's own filling. Near its faces they went on from a thinner slab's, which had started from that too. The free atoms were slightly shaken. The outer ions' other fillings weren't searched, and one may lie lower.", "The slab is bare and stoichiometric. A learned potential (PET-OMat) chose its cut and starting positions, from which r²SCAN+U relaxed it, with its middle held. A reconstruction may have been missed.", "The remaining notes are on the crystal's structure and ground state.", "In our tests on oxides, the gap in r²SCAN with a U missed measured ones by 0.5 eV on average, and was about as often too wide as too narrow.", "r²SCAN+U can choose the wrong magnetic order, or give one to a crystal that really has none."], "caution": "Some of these results are doubtful; see the notes after them.", "structure": {"cell": {"a": 8.239, "c": 5.415}, "sites": [["Ba", "4e", 0.1653, 0.6653, 0.4907], ["Co", "2a", 0, 0, 0], ["Si", "4e", 0.3636, 0.8636, 0.0419], ["O", "2c", 0, 0.5, 0.8632], ["O", "4e", 0.3602, 0.8602, 0.7459], ["O", "8f", 0.078, 0.1962, 0.8222]], "relaxed_in": "r²SCAN+U (U = 2.3 eV on Co)", "starting_structure": "a measured one from the Crystallography Open Database", "slab": {"atoms": 72, "thickness_A": 16.2, "surface_cell": {"a": 8.24, "b": 8.24, "gamma": 90.0}}}, "values": {"surface_energy_J_per_m2": 0.98, "ionisation_energy_eV": 2.09, "electron_affinity_eV": -1.76, "ionisation_energy_hse06_eV": 2.56, "electron_affinity_hse06_eV": -2.15, "tensile_surface_stress_averaged_over_directions_N_per_m": -0.5, "outer_atoms_move_out_from_slab_middle_A": {"Ba": -0.38}, "moment_within_spheres_of_topmost_atoms_μB": {"Co": 2.52}, "their_moment_within_spheres_in_the_crystal_μB": {"Co": 2.54}}, "ground_state": {"method": "r²SCAN+U", "program": "dft", "energy_above_hull_meV_per_atom": 0, "magnetic_order": "antiferromagnetic"}, "notes_on_the_results": {"notes": ["The slab's lowest empty level lies 2.0 eV below the crystal's conduction band. It isn't counted as a state of the face, since it is bound by under 0.7 eV, if at all, and so probably spreads into the vacuum.", "In HSE06 the crystal and the slab may have their open shells in different states, so its band edges are less sure."]}, "run_times": {"this_property": ["The learned potential PET-OMat, first guess at the structure, which DFT may not use (24 atoms): 7 s on 4 vCPUs (Intel Xeon).", "The learned potential PET-OMat, screening and relaxations of candidate slabs, 4 runs: from 2.4 min (at most 96 atoms, 1 face) to 8.3 min (at most 96 atoms, 11 faces) on 16 vCPUs, summing to 18 min.", "r²SCAN+U relaxation in a fixed cell, 11 runs (spin-polarised): from 37 s (24 atoms, 36 k-points, 6 steps) to 8.4 min (48 atoms, 6 k-points, cell with vacuum, 17 steps) on 16 vCPUs (AMD EPYC), summing to 36 min.", "r²SCAN+U single point, 12 runs (spin-polarised): from 24 s (24 atoms, 54 k-points) to 4.3 min (120 atoms, 9 k-points, cell with vacuum) on 16 vCPUs (AMD EPYC), summing to 16 min.", "r²SCAN+U single point, 2 runs (24 atoms, spin-polarised): 37 s (36 k-points) and 38 s (45 k-points) on 4 vCPUs (AMD EPYC).", "r²SCAN+U single point with band energies, 3 runs (spin-polarised, cell with vacuum): from 3.8 min (72 atoms, 9 k-points, bands at 20 k-points) to 8.9 min (120 atoms, 9 k-points, bands at 17 k-points) on 16 vCPUs (AMD EPYC), summing to 17 min.", "r²SCAN+U single point with band energies, 2 runs (24 atoms, bands at 1 k-point, spin-polarised): 27 s (16 k-points) and 43 s (36 k-points) on 4 vCPUs (AMD EPYC).", "HSE06 single point with band energies (24 atoms, 16 k-points, bands at 1 k-point, spin-polarised): 87 s on 16 vCPUs (AMD EPYC).", "HSE06 single point, unfinished (72 atoms, 4 k-points, spin-polarised, cell with vacuum): 5.0 h on 32 vCPUs (AMD EPYC).", "HSE06 single point, 2 runs (48 atoms, spin-polarised, cell with vacuum): 43 min (4 k-points) and 2.3 h (6 k-points) on 16 vCPUs (AMD EPYC).", "Together these used 231 vCPU-hours.", "These runs were for 4 cuts of its faces together."]}}